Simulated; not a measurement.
{"material": "amorphous Si₀.₇Mg₀.₃O₁.₀₃N₀.₄₄ on monolayer MoS₂", "family": "amorphous insulators on monolayer channels", "design": {"channel": "MoS2", "host": "Si", "guest": "Mg", "share": 0.3, "nitrogen": 0.3}, "what": "one periodic stack of amorphous Si₀.₇Mg₀.₃O₁.₀₃N₀.₄₄ and monolayer MoS₂, with two interfaces", "formula": "Mg17Mo12H8N26O60S24Si39", "method": "A stack is periodic, with one perfect trigonal prismatic sheet of 12 formula units between the two faces of a film of the insulator. The film was melted and quenched alone by the learned potential PET-MAD, with every mass set to 25 u, and four hydrogens on each face, which extra anions balance (two H₂O in an oxide). Restraints kept it within 21 Å, the anions apart, and each hydrogen on an anion near its face. That potential, with D3's dispersion, laid the sheet on the film and set the stack's height. Then r²SCAN+rVV10 relaxed its atoms for up to about eight steps at Γ, and r²SCAN at one other k-point lined up the sheet and the film's middle by the potentials at their atoms. The insulator's edges are medians over 6 cells of the glass alone, which PET-MAD quenched and r²SCAN relaxed. They are from PBE0 with 1/ε∞ of exact exchange, in one snapshot of PET-MAD's zero-point and 300 K vibrations. The sheet is cut from the 2H crystal, as r²SCAN+rVV10 relaxes that. Its edges are the free sheet's in HSE06, each moved as spin–orbit coupling moves r²SCAN's. The code is our DFT code, but for the crystal, the spin–orbit shifts and the glass's ε∞, which are VASP's.", "check_against_measurements": {"summary": "This method failed its check, against 20 barriers for holes by photoemission on MoS₂ and WS₂ of one or more layers. A change of insulator was 1.31 eV off (root mean square), where 0.5 was allowed and predicting no change gives 1.28. The values were 1.0 eV off, and the worst, one each of TiO₂ and ZnO, 2.5 eV. Three changes of channel on silica were 0.95 eV off, against 0.57. Six conduction edges by internal photoemission were from 0.4 eV too low to 1.4 eV too high. These figures are from before hydrogen was tethered to the anions in the melt. The channel's gap, which the barrier for electrons subtracts, is unchecked, as are the density, the permittivity and the bonds.", "properties": {}}, "caveats": ["The barriers rest on the dipoles of the film's faces, which the potential and the assumed amount of hydrogen set, and the standard errors leave that out. The potential feels no long-range field, and nothing keeps a film unpolarised. So a stack's barriers are for the film's middle, between faces whose own can differ by 2 eV. An insulator that is grown on a sheet may meet it quite differently, and its screening of the sheet's gap isn't included.", "A stack has a gap if r²SCAN gives it over 0.3 eV at its one k-point. The others are averaged in, and the mean is unsound if they are the majority.", "By our own rule, a cell is partly crystallised if its cations' strongest Bragg peak is over half a perfect crystal's. Glassy ones have 0.15 to 0.4 of it, and some lie between.", "The hybrid's gaps of these glasses can miss those of real films by about 2 eV either way. Silica's is 9.9 eV against a measured 8.9 (Afanas'ev and Stesmans, 2000).", "The quick quench leaves defects in some films, such as molecules of water, or silicon with under four anions."], "against_photoemission": "This very pair wasn't compared. In the check's SiO₂ on monolayer MoS₂, the insulator's conduction edge over the channel's valence edge is 1.41 eV above one group's measured value. In the check's SiO₂ on multilayer MoS₂, the insulator's conduction edge over the channel's valence edge is 0.97 eV above one group's measured value. Nitrogen moves the valence edge, and this design may miss by another amount.", "this_stack": {"electron_barrier_ev": 2.61, "hole_barrier_ev": 1.546, "r2scan_gap_at_one_k_point_ev": 1.345}, "mean_of_all_stacks": {"electron_barrier_ev": 2.548, "hole_barrier_ev": 1.61, "percent_with_a_gap": 68.75}, "partly_crystallised": false, "strongest_bragg_peak_of_the_cations": 0.185, "closest_pair_across_without_hydrogen": {"atoms": "S–N", "angstrom": 2.82}, "hydrogens_on_no_anion": 0, "quench_ps": 14.7, "structure_from_learned_potential": {"lattice_angstrom": [[11.0, 0.0, 0.0], [-5.5, 9.526, 0.0], [0.0, 0.0, 25.8]], "sites_fractional": [["Mo", 0.1589, 0.6605, 0.0569], ["S", 0.8244, 0.325, 0.9958], ["S", 0.8266, 0.3281, 0.1162], ["Mo", 0.3254, 0.9938, 0.0577], ["S", 0.993, 0.6608, 0.9958], ["S", 0.99, 0.6602, 0.1159], ["Mo", 0.1582, 0.159, 0.0569], ["S", 0.8251, 0.8271, 0.9967], ["S", 0.8248, 0.8246, 0.1175], ["Mo", 0.3273, 0.4926, 0.0557], ["S", 0.9884, 0.1538, 0.9982], ["S", 0.9922, 0.1603, 0.1177], ["Mo", 0.4923, 0.8273, 0.0578], ["S", 0.1602, 0.4944, 0.9963], ["S", 0.1611, 0.4909, 0.1146], ["Mo", 0.4909, 0.3262, 0.0567], ["S", 0.1596, 0.9933, 0.9967], ["S", 0.1575, 0.9929, 0.1173], ["Mo", 0.6584, 0.6598, 0.0566], ["S", 0.3244, 0.3249, 0.9961], ["S", 0.3254, 0.3271, 0.1169], ["Mo", 0.8237, 0.9915, 0.0582], ["S", 0.4931, 0.662, 0.9964], ["S", 0.4922, 0.6592, 0.1169], ["Mo", 0.6582, 0.1596, 0.0568], ["S", 0.3263, 0.8283, 0.9975], ["S", 0.3258, 0.8278, 0.1187], ["Mo", 0.8249, 0.4935, 0.0557], ["S", 0.491, 0.159, 0.9969], ["S", 0.4929, 0.1614, 0.1173], ["Mo", 0.9917, 0.8266, 0.0564], ["S", 0.6571, 0.4929, 0.996], ["S", 0.6588, 0.4935, 0.1165], ["Mo", 0.9917, 0.3242, 0.0559], ["S", 0.6581, 0.9929, 0.9973], ["S", 0.6585, 0.9947, 0.1179], ["N", 0.4841, 0.291, 0.3513], ["N", 0.8664, 0.2564, 0.8332], ["O", 0.1252, 0.5561, 0.6874], ["O", 0.6545, 0.6993, 0.5119], ["Mg", 0.4714, 0.9253, 0.8141], ["O", 0.2674, 0.9669, 0.6947], ["Mg", 0.0272, 0.7578, 0.5041], ["O", 0.8196, 0.3722, 0.5262], ["Si", 0.4124, 0.6198, 0.7363], ["O", 0.3203, 0.9791, 0.796], ["O", 0.1245, 0.6476, 0.4914], ["O", 0.5358, 0.5127, 0.3877], ["N", 0.7737, 0.8445, 0.7354], ["Mg", 0.4134, 0.1556, 0.8376], ["Si", 0.4532, 0.3913, 0.5989], ["Si", 0.3607, 0.1546, 0.3158], ["Mg", 0.0329, 0.4647, 0.5273], ["O", 0.2693, 0.332, 0.3886], ["Si", 0.408, 0.8662, 0.5924], ["O", 0.2861, 0.1769, 0.8792], ["Mg", 0.0003, 0.3498, 0.6566], ["O", 0.9264, 0.3061, 0.2429], ["O", 0.0776, 0.323, 0.5411], ["O", 0.9401, 0.635, 0.2647], ["O", 0.0909, 0.5744, 0.2022], ["O", 0.6969, 0.2981, 0.7639], ["Mg", 0.4768, 0.6691, 0.3967], ["O", 0.8112, 0.0155, 0.8773], ["O", 0.4311, 0.519, 0.6203], ["O", 0.0186, 0.5112, 0.4097], ["Si", 0.6167, 0.4637, 0.345], ["O", 0.7334, 0.007, 0.6665], ["Si", 0.202, 0.2528, 0.8618], ["Si", 0.9428, 0.165, 0.8564], ["Si", 0.8544, 0.6986, 0.4174], ["Mg", 0.3993, 0.1008, 0.6511], ["O", 0.1146, 0.7459, 0.7516], ["O", 0.6031, 0.1331, 0.4956], ["O", 0.0625, 0.2839, 0.3238], ["Si", 0.5101, 0.6865, 0.6263], ["O", 0.8248, 0.6079, 0.4689], ["O", 0.2228, 0.7635, 0.3917], ["N", 0.0192, 0.8446, 0.4269], ["O", 0.2988, 0.658, 0.7649], ["Si", 0.7643, 0.9922, 0.7294], ["Si", 0.8317, 0.6482, 0.3009], ["O", 0.3829, 0.8864, 0.5276], ["Si", 0.2907, 0.3112, 0.6861], ["Si", 0.4184, 0.3475, 0.4049], ["N", 0.4445, 0.3164, 0.4641], ["O", 0.3063, 0.6128, 0.4402], ["O", 0.4886, 0.9414, 0.3612], ["O", 0.7916, 0.2628, 0.6367], ["Si", 0.6918, 0.0933, 0.6219], ["O", 0.2176, 0.7967, 0.2636], ["N", 0.5156, 0.0272, 0.6177], ["N", 0.758, 0.5916, 0.7552], ["O", 0.6785, 0.734, 0.6153], ["O", 0.5298, 0.3798, 0.8027], ["Si", 0.0928, 0.6413, 0.258], ["Mg", 0.9218, 0.7661, 0.7103], ["N", 0.8065, 0.5574, 0.3659], ["Mg", 0.8522, 0.9639, 0.6187], ["O", 0.2033, 0.1816, 0.7253], ["Si", 0.7014, 0.6515, 0.5659], ["O", 0.1654, 0.3128, 0.6438], ["Si", 0.7372, 0.8264, 0.3454], ["Si", 0.436, 0.0351, 0.4993], ["Mg", 0.9148, 0.1294, 0.5245], ["O", 0.8747, 0.9567, 0.4801], ["O", 0.8694, 0.7288, 0.5607], ["Si", 0.9751, 0.359, 0.3025], ["O", 0.7614, 0.056, 0.5729], ["O", 0.0164, 0.4803, 0.7754], ["Mg", 0.0653, 0.9311, 0.3471], ["N", 0.5753, 0.1249, 0.8482], ["Si", 0.1409, 0.2164, 0.3539], ["Mg", 0.3891, 0.9268, 0.2335], ["O", 0.0738, 0.5183, 0.8732], ["Si", 0.1371, 0.6136, 0.7469], ["O", 0.037, 0.4972, 0.5996], ["N", 0.564, 0.7487, 0.3277], ["N", 0.4645, 0.7545, 0.5796], ["Si", 0.9459, 0.4371, 0.8348], ["O", 0.0624, 0.9391, 0.7582], ["N", 0.0744, 0.2541, 0.9015], ["Si", 0.7049, 0.4403, 0.7881], ["O", 0.4026, 0.7727, 0.8646], ["Si", 0.1701, 0.6328, 0.4328], ["Si", 0.1049, 0.6381, 0.6356], ["O", 0.3758, 0.0013, 0.4408], ["N", 0.842, 0.3093, 0.3446], ["Si", 0.3144, 0.2112, 0.5056], ["O", 0.9622, 0.8909, 0.6479], ["Si", 0.147, 0.2588, 0.5805], ["N", 0.5271, 0.6354, 0.7859], ["Si", 0.7127, 0.8204, 0.4664], ["O", 0.8161, 0.4732, 0.8367], ["Si", 0.7041, 0.1751, 0.8016], ["O", 0.0853, 0.5267, 0.3006], ["Si", 0.0234, 0.9985, 0.4441], ["Mg", 0.4227, 0.7322, 0.5042], ["Si", 0.58, 0.9088, 0.3176], ["N", 0.664, 0.0267, 0.7684], ["Mg", 0.6549, 0.4345, 0.4926], ["N", 0.9669, 0.6609, 0.6441], ["Si", 0.3479, 0.9235, 0.3862], ["N", 0.3548, 0.4457, 0.7303], ["O", 0.3697, 0.1122, 0.5314], ["N", 0.6235, 0.4723, 0.5716], ["N", 0.0625, 0.1455, 0.8187], ["O", 0.0257, 0.0973, 0.5796], ["Mg", 0.2665, 0.5752, 0.8565], ["O", 0.939, 0.1096, 0.7275], ["N", 0.4079, 0.2861, 0.6515], ["O", 0.2562, 0.7698, 0.6214], ["O", 0.7516, 0.9894, 0.3411], ["O", 0.6644, 0.53, 0.2876], ["Mg", 0.8112, 0.4389, 0.6032], ["N", 0.3103, 0.4186, 0.8403], ["O", 0.1212, 0.8689, 0.5652], ["Si", 0.6901, 0.6946, 0.7636], ["Si", 0.9985, 0.8045, 0.607], ["O", 0.5613, 0.9635, 0.2632], ["Si", 0.4271, 0.4516, 0.7943], ["O", 0.2131, 0.1587, 0.3102], ["N", 0.4169, 0.1363, 0.2544], ["O", 0.7388, 0.3474, 0.4329], ["O", 0.1577, 0.108, 0.4791], ["O", 0.2874, 0.0037, 0.348], ["O", 0.8566, 0.1971, 0.4602], ["Si", 0.8584, 0.4299, 0.387], ["N", 0.0215, 0.0804, 0.3884], ["Mg", 0.8657, 0.1525, 0.3849], ["N", 0.7446, 0.7664, 0.4081], ["Si", 0.7573, 0.255, 0.4803], ["O", 0.4792, 0.7171, 0.6856], ["N", 0.8673, 0.8103, 0.3145], ["N", 0.31, 0.3067, 0.5561], ["Si", 0.206, 0.9222, 0.7504], ["Si", 0.0603, 0.0906, 0.7581], ["O", 0.5778, 0.8345, 0.4544], ["H", 0.3815, 0.1744, 0.2256], ["H", 0.5237, 0.1921, 0.252], ["H", 0.8453, 0.2145, 0.238], ["H", 0.0294, 0.4736, 0.2009], ["H", 0.8381, 0.952, 0.8919], ["H", 0.4509, 0.8064, 0.897], ["H", 0.6185, 0.1399, 0.884], ["H", 0.0847, 0.3403, 0.9193]]}, "structure_after_r2scan": {"lattice_angstrom": [[11.0, 0.0, 0.0], [-5.5, 9.526, 0.0], [0.0, 0.0, 25.8]], "sites_fractional": [["Mo", 0.1087, 0.6273, 0.0549], ["S", 0.7751, 0.2922, 0.9937], ["S", 0.7745, 0.2919, 0.115], ["Mo", 0.2752, 0.9602, 0.0535], ["S", 0.9422, 0.626, 0.9938], ["S", 0.9415, 0.6258, 0.1152], ["Mo", 0.1079, 0.126, 0.0546], ["S", 0.7746, 0.7924, 0.9943], ["S", 0.7746, 0.7908, 0.1155], ["Mo", 0.2756, 0.4586, 0.0548], ["S", 0.9394, 0.1229, 0.995], ["S", 0.9414, 0.1252, 0.1158], ["Mo", 0.4415, 0.7928, 0.0542], ["S", 0.1085, 0.4602, 0.9952], ["S", 0.1075, 0.4574, 0.114], ["Mo", 0.4417, 0.2926, 0.0546], ["S", 0.1072, 0.9595, 0.9935], ["S", 0.1089, 0.9591, 0.1147], ["Mo", 0.608, 0.6252, 0.0546], ["S", 0.2749, 0.2924, 0.9942], ["S", 0.2751, 0.292, 0.1154], ["Mo", 0.7743, 0.9581, 0.0556], ["S", 0.4414, 0.6251, 0.9937], ["S", 0.4417, 0.6264, 0.115], ["Mo", 0.6084, 0.1255, 0.0543], ["S", 0.2746, 0.7924, 0.9934], ["S", 0.2774, 0.7969, 0.1144], ["Mo", 0.7754, 0.4592, 0.0544], ["S", 0.4425, 0.127, 0.9934], ["S", 0.4413, 0.1247, 0.1148], ["Mo", 0.9414, 0.792, 0.0546], ["S", 0.6084, 0.459, 0.9938], ["S", 0.6087, 0.4589, 0.1151], ["Mo", 0.9405, 0.2905, 0.0546], ["S", 0.609, 0.9588, 0.9939], ["S", 0.6069, 0.9588, 0.1153], ["N", 0.4993, 0.3021, 0.3529], ["N", 0.8755, 0.2617, 0.8341], ["O", 0.1381, 0.5631, 0.6886], ["O", 0.6695, 0.7093, 0.512], ["Mg", 0.4807, 0.932, 0.815], ["O", 0.2752, 0.9695, 0.6956], ["Mg", 0.0378, 0.7657, 0.5047], ["O", 0.8378, 0.3864, 0.5256], ["Si", 0.4211, 0.6243, 0.7376], ["O", 0.3282, 0.9841, 0.7974], ["O", 0.1383, 0.6581, 0.4918], ["O", 0.5489, 0.5225, 0.3895], ["N", 0.7813, 0.8487, 0.7353], ["Mg", 0.4214, 0.1602, 0.8395], ["Si", 0.4638, 0.3975, 0.5999], ["Si", 0.3761, 0.1666, 0.3179], ["Mg", 0.0508, 0.4754, 0.5286], ["O", 0.2816, 0.3384, 0.3885], ["Si", 0.4199, 0.874, 0.5938], ["O", 0.2931, 0.1802, 0.8814], ["Mg", 0.0117, 0.3558, 0.658], ["O", 0.9552, 0.336, 0.241], ["O", 0.0881, 0.328, 0.5413], ["O", 0.9365, 0.6263, 0.2613], ["O", 0.1514, 0.6363, 0.2068], ["O", 0.7062, 0.3038, 0.7646], ["Mg", 0.4907, 0.6794, 0.3976], ["O", 0.8185, 0.0169, 0.8762], ["O", 0.4416, 0.5252, 0.6212], ["O", 0.0327, 0.5221, 0.41], ["Si", 0.6295, 0.4738, 0.3466], ["O", 0.7419, 0.0122, 0.6669], ["Si", 0.2096, 0.2562, 0.8632], ["Si", 0.9507, 0.1685, 0.8566], ["Si", 0.8697, 0.7091, 0.4166], ["Mg", 0.4114, 0.1073, 0.6543], ["O", 0.1236, 0.7503, 0.7531], ["O", 0.6172, 0.1511, 0.4988], ["O", 0.088, 0.3026, 0.3204], ["Si", 0.52, 0.6922, 0.6275], ["O", 0.8386, 0.618, 0.4681], ["O", 0.2383, 0.7752, 0.3932], ["N", 0.034, 0.8549, 0.4247], ["O", 0.306, 0.6598, 0.7672], ["Si", 0.7729, 0.9976, 0.7299], ["Si", 0.8386, 0.653, 0.2993], ["O", 0.3984, 0.8966, 0.5286], ["Si", 0.3004, 0.3159, 0.6872], ["Si", 0.4309, 0.3571, 0.4064], ["N", 0.4573, 0.3264, 0.4654], ["O", 0.3194, 0.6212, 0.4406], ["O", 0.5031, 0.9475, 0.3627], ["O", 0.8047, 0.2698, 0.6369], ["Si", 0.7028, 0.1003, 0.6225], ["O", 0.1988, 0.8238, 0.2768], ["N", 0.5269, 0.0359, 0.6185], ["N", 0.7668, 0.5964, 0.7561], ["O", 0.6885, 0.7399, 0.6162], ["O", 0.539, 0.3849, 0.8043], ["Si", 0.1006, 0.6614, 0.2626], ["Mg", 0.9316, 0.7714, 0.7111], ["N", 0.8192, 0.5653, 0.3651], ["Mg", 0.8638, 0.9713, 0.6201], ["O", 0.2129, 0.1859, 0.7263], ["Si", 0.7117, 0.6583, 0.5667], ["O", 0.1753, 0.318, 0.6445], ["Si", 0.7501, 0.8338, 0.3443], ["Si", 0.4507, 0.0463, 0.5017], ["Mg", 0.9253, 0.1352, 0.5249], ["O", 0.8892, 0.9655, 0.4788], ["O", 0.8799, 0.7333, 0.5618], ["Si", 0.9956, 0.3752, 0.3021], ["O", 0.7716, 0.0618, 0.5733], ["O", 0.022, 0.4842, 0.7754], ["Mg", 0.0821, 0.9347, 0.3429], ["N", 0.5848, 0.1309, 0.8492], ["Si", 0.1532, 0.2255, 0.3528], ["Mg", 0.3775, 0.9311, 0.2429], ["O", 0.0848, 0.525, 0.8728], ["Si", 0.1459, 0.618, 0.7482], ["O", 0.051, 0.5045, 0.6008], ["N", 0.5761, 0.7535, 0.3279], ["N", 0.4758, 0.7619, 0.5808], ["Si", 0.9547, 0.4421, 0.8351], ["O", 0.0707, 0.9432, 0.7591], ["N", 0.0805, 0.2569, 0.9027], ["Si", 0.7136, 0.4452, 0.7893], ["O", 0.4154, 0.7789, 0.8655], ["Si", 0.1841, 0.6428, 0.4336], ["Si", 0.1178, 0.6452, 0.637], ["O", 0.3962, 0.0137, 0.4424], ["N", 0.862, 0.3196, 0.3444], ["Si", 0.3253, 0.2195, 0.5061], ["O", 0.9726, 0.8967, 0.6486], ["Si", 0.1574, 0.264, 0.5813], ["N", 0.5363, 0.64, 0.787], ["Si", 0.727, 0.8289, 0.466], ["O", 0.8249, 0.4784, 0.8378], ["Si", 0.713, 0.1805, 0.8024], ["O", 0.1, 0.5457, 0.3024], ["Si", 0.0372, 0.0084, 0.4418], ["Mg", 0.4386, 0.7438, 0.5051], ["Si", 0.5872, 0.9103, 0.3173], ["N", 0.6727, 0.0328, 0.7688], ["Mg", 0.668, 0.4436, 0.4933], ["N", 0.979, 0.667, 0.6452], ["Si", 0.365, 0.9345, 0.3884], ["N", 0.3636, 0.4504, 0.7313], ["O", 0.3777, 0.1188, 0.5321], ["N", 0.6332, 0.4791, 0.5717], ["N", 0.0713, 0.1497, 0.8194], ["O", 0.0359, 0.1025, 0.5799], ["Mg", 0.2781, 0.5827, 0.8557], ["O", 0.9478, 0.1142, 0.7278], ["N", 0.4182, 0.2922, 0.6525], ["O", 0.2683, 0.7774, 0.6229], ["O", 0.762, 0.996, 0.3379], ["O", 0.6695, 0.5381, 0.2887], ["Mg", 0.8269, 0.4485, 0.6038], ["N", 0.3195, 0.423, 0.8422], ["O", 0.1321, 0.8738, 0.5661], ["Si", 0.6979, 0.6986, 0.7633], ["Si", 0.0097, 0.8099, 0.6081], ["O", 0.5517, 0.9549, 0.2636], ["Si", 0.4358, 0.4561, 0.7958], ["O", 0.227, 0.1656, 0.3105], ["N", 0.4288, 0.1461, 0.2563], ["O", 0.7523, 0.3557, 0.4322], ["O", 0.1707, 0.1182, 0.4773], ["O", 0.308, 0.0193, 0.3514], ["O", 0.8655, 0.2027, 0.4603], ["Si", 0.8731, 0.4387, 0.3866], ["N", 0.0305, 0.0893, 0.3862], ["Mg", 0.8729, 0.1569, 0.3849], ["N", 0.7589, 0.7761, 0.4073], ["Si", 0.7717, 0.2666, 0.4808], ["O", 0.4867, 0.722, 0.6868], ["N", 0.8788, 0.8161, 0.3128], ["N", 0.3202, 0.3134, 0.5569], ["Si", 0.2144, 0.9264, 0.7516], ["Si", 0.0688, 0.0949, 0.7586], ["O", 0.5919, 0.8434, 0.4541], ["H", 0.3924, 0.1853, 0.2283], ["H", 0.5354, 0.1963, 0.2522], ["H", 0.8887, 0.241, 0.2313], ["H", 0.1157, 0.5394, 0.1967], ["H", 0.8448, 0.9475, 0.8837], ["H", 0.476, 0.8097, 0.8952], ["H", 0.6292, 0.147, 0.8848], ["H", 0.0926, 0.349, 0.9158]]}, "definitions": "The barrier for holes is the channel's valence edge less the insulator's, and that for electrons is the insulator's conduction edge less the channel's. By our own rule, the glass's valence edge passes over one filled level for every 20 anions, which in oxides usually puts it 0.2 to 0.7 eV under the highest, and with nitrogen can put it further. Its conduction edge passes over up to as many empty levels that are spread over fewer than ten atoms.", "run_times": ["r²SCAN and HSE06 on the channel in our DFT code, 2 runs (3 to 12 atoms): 8 to 30 s each on 16 vCPUs (AMD EPYC, Intel Xeon).", "melt, quench and vibrations of the glass with PET-MAD, 6 runs (124 atoms): 2,067 to 3,829 s each on 4 vCPUs (AMD EPYC).", "r²SCAN relaxation of the glass in our DFT code, 6 runs (124 atoms): 126 to 551 s each on 16 vCPUs (AMD EPYC, Intel Xeon).", "levels of the glass in our DFT code, once with HSE06 and twice with dielectric-dependent PBE0, 6 runs (124 atoms): 183 to 362 s each on 16 vCPUs (AMD EPYC, Intel Xeon).", "melt and quench of the film with PET-MAD, 16 runs (150 atoms): 918 to 3,457 s each on 4 vCPUs (AMD EPYC, Intel Xeon).", "relaxation of the sheet on the film with PET-MAD and D3, 16 runs (186 atoms): 494 to 1,458 s each on 4 vCPUs (AMD EPYC).", "r²SCAN+rVV10 relaxation of the stack in our DFT code, 16 runs (186 atoms): 57 to 361 s each on 16 vCPUs (AMD EPYC, Intel Xeon)."]}